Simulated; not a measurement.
{"formula": "AgAlTe2", "space_group": "I-42d", "property": "point defect", "of": {"defect": "N on Te's site"}, "method": {"name": "HSE06 supercell at one k-point, with the atoms held where r²SCAN+rVV10 left them after a search in PBEsol, and corrected for its size", "program": "VASP 6.6.1, with our DFT code for the band gap and the permittivities, and pydefect 0.10.1 for the correction", "known_error": "Only two deep acceptors' levels were checked, which were 0.06 and 0.13 eV deeper than measured."}, "notes": ["Charges from +1 to −1 were calculated, in a supercell of 48 atoms whose images lie 11.7 Å apart. There, at one mean-value k-point, away from Γ, VASP relaxed seven defect structures with PBEsol, and then, with r²SCAN+rVV10, the best at each charge that the defect held. A relaxation stops, often at its first step in the second functional, once it is predicted to gain under 4 meV more in the first or 8 meV in the second, and that gain is counted. One that runs out of steps may have up to 50 meV left. The size correction (after Kumagai and Oba) uses a static permittivity of 9.3 to 9.4 by axis.", "Only the nearest neighbours are listed, so longer bonds may be left out.", "A shallow level's depth isn't the hybrid's own, since the model takes its mass and permittivity from the study in r²SCAN.", "The remaining notes are on the crystal's structure and ground state.", "r²SCAN+rVV10 puts Cu's and Ag's filled d levels too high, so such a compound's gap is typically 0.6 to 1.1 eV too narrow, and can close.", "With spin–orbit coupling a gap in r²SCAN+rVV10 is usually too narrow, so it needn't be nearer the real one than the gap without."], "caution": "Some of these results are doubtful; see the notes after them.", "structure": {"cell": {"a": 6.344, "c": 12.019}, "sites": [["Ag", "4a", 0, 0, 0], ["Al", "4b", 0, 0, 0.5], ["Te", "8d", 0.2706, 0.25, 0.125]], "relaxed_in": "r²SCAN+rVV10", "starting_structure": "a measured one from the Crystallography Open Database"}, "values": {"host_band_gap_eV": 2.12, "stable_charges": [0, -1], "transition_levels": [{"charges": "0/-1", "above_valence_band_eV": 0.07, "below_conduction_band_eV": 2.05, "kind": "shallow acceptor"}]}, "ground_state": {"method": "r²SCAN+rVV10", "program": "our DFT code", "energy_above_hull_meV_per_atom": 0, "magnetic_order": "none"}, "notes_on_the_results": {"notes": ["VASP then ran HSE06 on two of the defect's structures and on the perfect cell, with the atoms held. Those are the states that were stable in r²SCAN or might become so, and the hybrid hasn't tested any other charge. The valence-band top is the perfect cell's highest level, moved by r²SCAN's step from its k-point to the true top, and the gap of 2.1 eV is HSE06's by our DFT code. These values leave out spin–orbit coupling, which narrows the ground state's gap by 0.16 eV.", "As the Fermi level rises through the gap, the defect's charge goes from 0 to −1. (0/−1) is shallow: no deeper state of its hole was found, and a hydrogen-like model with a calculated band mass of 0.44 free-electron masses binds it by roughly 0.068 eV. No positive state was found to be stable in the gap.", "Counting from the valence-band top, the study from r²SCAN+rVV10's energies, in the same gap, has (0/−1) shallow, about 0.068 eV from the valence-band top by a hydrogen-like model.", "At a charge of −1, it has 2 Al at 1.82 Å and 2 Ag at 2.30 Å, where Te had 2 Al at 2.62 Å and 2 Ag at 2.78 Å, and lies 0.4 Å off the site, and 2 Ag atoms have moved 0.8 Å towards the defect's site.", "In HSE06 some of the charge is in a band at a charge of 0, so that state is left out.", "These further numbers aren't settled. A state at a charge of 0 isn't counted, since some of the charge is in a band. If it is counted, then by HSE06's own states, at 0 and −1, (0/−1) lies 0.01 eV inside the valence band. The energy of so spread a hole depends on the cell. At its one k-point, the perfect crystal's highest filled level lies 0.28 eV below the valence-band top, and the hole gains up to 0.09 eV by exchange with itself."]}, "run_times": {"this_property": ["Our DFT code, r²SCAN single point, 2 runs (8 atoms): 4 s (36 k-points) and 7 s (147 k-points) on 4 vCPUs (AMD EPYC).", "Our DFT code, r²SCAN single point with band energies, 3 runs (8 atoms): from 6 s (36 k-points, bands at 3 k-points) to 15 s (36 k-points, bands at 49 k-points) on 4 vCPUs (AMD EPYC), summing to 27 s.", "Our DFT code, HSE06 single point with band energies (8 atoms, 75 k-points, bands at 4 k-points): 1.8 min on 16 vCPUs (AMD EPYC).", "Our DFT code, r²SCAN DFPT Γ-point phonons, permittivity and Born charges with their ground state (8 atoms, 75 k-points, 6×6×6 k-mesh for the density and further k-points of its own for the field's response): 60 s on 16 vCPUs (AMD EPYC).", "pydefect, finite-size charge corrections, 7 runs: 2 s each on 4 vCPUs (Intel Xeon), summing to 14 s.", "Its runs, timed or not, include those on the perfect crystal, and the semilocal search for the defect's structures."]}}